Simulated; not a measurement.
{"formula": "VCoNi6", "space_group": "Amm2", "property": "Bader charges", "method": {"name": "r²SCAN, with Bader's analysis of the density", "program": "our DFT code", "known_error": "In our tests on over 100 crystals, our DFT code's and VASP's mean charges of an element differed by 0.01 e in the median, and by about 0.3 e at most, in perchlorates, where our DFT code's match a calculation with all the electrons."}, "notes": ["Sites are numbered by element in the order of the structure's list, and are given only where an element's atoms differ by 0.05 e or more.", "A Bader charge is not an oxidation state: in a salt it's usually smaller, and in an alloy it also counts how the atoms share the space.", "Our own script averages the atoms' charges, and gives any maximum of the density on a bond between two like atoms of a non-metal or metalloid to those atoms.", "Electrons between the atoms, as in an electride, count as an atom's unless the density has a maximum there.", "The remaining notes are on the crystal's structure and ground state.", "r²SCAN puts the magnetic metals Cr, Fe and Co too low in energy beside many of their compounds, so one that has been made can seem unstable, most of all where that element is among its competing phases.", "r²SCAN can give a metal moments that are too large, or that the real one lacks, and can choose the wrong order."], "values": {"mean_charges_e": {"V": 1.13, "Co": -0.02, "Ni": -0.19}, "charges_of_unlike_sites_e": {"Ni1": 0.01, "Ni2": -0.21, "Ni3": -0.23, "Ni4": -0.23}, "mean_basin_volumes_Å3": {"V": 9.0, "Co": 10.9, "Ni": 11.0}}, "structure": {"cell": {"a": 3.461, "b": 7.111, "c": 6.987}, "sites": [["V", "2a", 0, 0, 0], ["Co", "2b", 0.5, 0, 0.2504], ["Ni", "2a", 0, 0, 0.4982], ["Ni", "2b", 0.5, 0, 0.75], ["Ni", "4d", 0, 0.25, 0.2492], ["Ni", "4e", 0.5, 0.2497, 0.4994]], "relaxed_in": "r²SCAN", "starting_structure": "a calculated one from the Alexandria database"}, "ground_state": {"method": "r²SCAN", "program": "our DFT code", "energy_above_hull_meV_per_atom": 52, "magnetic_order": "ferrimagnetic"}, "run_times": {"this_property": ["Our DFT code, r²SCAN single point with Bader charges (8 atoms, 1,008 k-points, spin-polarised): 87 s on 16 vCPUs (AMD EPYC)."]}}